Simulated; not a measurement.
{"material": "amorphous Sn₃₁In₃₀Ga₂₂W₁₇ oxide", "nominal_atomic_percent": {"Ga": 7.56, "In": 10.31, "O": 65.64, "Sn": 10.65, "W": 5.84}, "how_its_cells_were_made": "The learned potential PET-MAD-S 1.6 cooled 6 melts of about 102 atoms (starting temperature 3600 to 4100 K) at 79 to 89 K/ps, with its pressure corrected to DFT's, to 45% of their starting temperature, and then to 300 K in a few ps. VASP, in r²SCAN+rVV10 without spin, then relaxed each glass's atoms and volume at 0 K. Springs kept the hot anions from pairing. So fast a quench leaves more disorder than a real glass has, and the composition may really crystallise or unmix.", "cell": "Number 1 of 6. One cell's values scatter about the glass's.", "atoms_in_the_cell": {"Ga": 8, "In": 10, "O": 67, "Sn": 11, "W": 6}, "structure": {"method": "A learned potential's quench, last relaxed in r²SCAN+rVV10 by our DFT code.", "cubic_cell_side_angstrom": 11.123, "positions_angstrom": {"Ga": [[6.69, 3.1, 5.65], [0.84, 3.5, 9.63], [5.44, 0.29, 4.99], [1.87, 1.51, 5.19], [3.86, 11.05, 2.48], [10.68, 9.99, 5.32], [2.66, 9.79, 5.54], [5.24, 5.63, 1.3]], "In": [[3.74, 8.29, 0.46], [8.41, 7.68, 1.79], [7.51, 10.62, 2.29], [2.99, 4.31, 3.58], [3.44, 6.12, 6.32], [9.2, 2.45, 1.42], [7.97, 5.0, 0.15], [10.1, 8.92, 8.06], [7.77, 0.05, 6.78], [9.6, 1.94, 4.54]], "O": [[3.16, 1.6, 6.55], [7.03, 9.27, 0.48], [5.26, 8.53, 5.08], [0.3, 6.68, 1.05], [7.19, 3.13, 0.93], [10.93, 1.23, 1.58], [1.26, 10.93, 5.4], [8.21, 1.01, 8.63], [6.98, 5.84, 1.82], [5.52, 2.07, 4.52], [5.37, 3.23, 6.92], [5.53, 9.19, 9.33], [9.8, 3.72, 3.4], [1.88, 10.97, 2.22], [8.11, 1.97, 5.96], [1.38, 6.16, 6.61], [8.16, 4.49, 9.26], [10.2, 0.08, 3.97], [2.77, 4.02, 5.79], [7.82, 4.62, 6.4], [9.39, 9.59, 1.77], [9.05, 8.76, 4.94], [7.07, 8.93, 6.76], [7.0, 8.61, 3.03], [0.22, 8.57, 6.4], [4.62, 3.78, 2.02], [4.13, 2.32, 9.19], [10.19, 5.57, 5.58], [6.7, 6.72, 9.0], [7.31, 6.68, 4.84], [9.2, 6.87, 7.82], [2.95, 6.86, 10.05], [8.27, 9.19, 9.11], [10.52, 2.34, 9.85], [11.1, 7.81, 9.48], [1.76, 8.64, 0.23], [2.51, 2.17, 3.6], [5.4, 7.19, 11.05], [7.07, 3.97, 4.01], [4.26, 5.82, 4.43], [0.28, 8.82, 3.76], [4.55, 7.28, 7.57], [8.37, 7.07, 10.93], [4.92, 4.68, 10.73], [0.87, 5.28, 9.99], [10.56, 10.57, 9.51], [4.18, 9.23, 2.24], [10.42, 4.22, 7.85], [5.68, 0.57, 2.29], [8.1, 1.5, 2.93], [3.78, 4.87, 8.1], [3.8, 6.59, 1.95], [1.71, 3.28, 8.01], [9.89, 4.29, 0.75], [9.54, 6.36, 2.97], [3.24, 9.73, 7.22], [0.31, 2.55, 5.5], [8.65, 0.7, 0.23], [2.0, 2.76, 10.89], [3.81, 10.84, 4.38], [2.59, 8.02, 4.86], [7.09, 10.57, 4.62], [9.72, 10.6, 6.81], [1.53, 3.92, 2.0], [3.57, 1.33, 1.1], [5.67, 0.06, 6.84], [1.16, 5.7, 3.79]], "Sn": [[6.28, 2.54, 2.67], [4.17, 7.7, 3.62], [1.67, 1.89, 1.71], [0.76, 4.27, 6.42], [3.99, 2.95, 0.0], [5.11, 9.23, 7.35], [0.54, 7.18, 5.0], [4.75, 6.21, 9.28], [8.6, 5.22, 4.33], [11.12, 10.3, 2.41], [11.04, 5.1, 2.25]], "W": [[3.71, 2.99, 7.56], [9.52, 0.83, 9.8], [7.06, 8.31, 10.06], [1.09, 7.03, 10.57], [7.31, 8.49, 4.93], [8.87, 5.16, 7.79]]}}, "density": {"method": "The volume that VASP's r²SCAN+rVV10 gave after the learned potential's quench.", "known_error": "It was 4% from the measured density (root mean square) in 45 oxide glasses and dense films.", "g_per_cm3": 6.26}, "thermal_conductivity": {"method": "Calculated by the harmonic theory of Allen and Feldman, in r²SCAN+rVV10 without spin, by our plane-wave PAW DFT code. That relaxed the cell's atoms again at its volume, to 0.003 eV/Å, and found its force constants by perturbation theory, at 500 eV and Γ. They were interpolated to 4×4×4 wavevectors, with the long-ranged forces of the Born charges. A mode's diffusivity sums its couplings to the others by the heat flux, and we gave that sum's delta function a Gaussian's standard deviation of 1 meV, which is four spacings of the lower half of the modes. The modes have Bose–Einstein statistics, and the structure is frozen at every temperature. Anharmonicity, the long free paths of sound waves, any electrons' heat and a film's interfaces are left out.", "known_error": "It usually reads low, and it failed its check on films. For about 55 bulk oxide glasses at room temperature, it gave a median 0.8 of the measured value, and 0.65 to 1.1 for eight in ten. About a quarter of those were measured as diffusivities, which we multiplied by our own heat capacities. For 19 oxide and nitride films the median was 0.8 too, but that range was 0.5 to 1.6, and it predicted the changes between one laboratory's films no better than assuming none. In–Zn and In–Ga–Zn oxides read 0.45 to 0.75, and no oxide of Hf or Zr could be checked. Other temperatures are nearly unchecked, and the cold values can be much lower still, as Si₃N₄'s was at 100 K.", "at_300_k_w_per_m_k": 0.656, "along_x_y_and_z_at_300_k_w_per_m_k": [0.669, 0.647, 0.653], "by_temperature_w_per_m_k": {"100 K": 0.363, "150 K": 0.479, "200 K": 0.559, "250 K": 0.616, "300 K": 0.656, "400 K": 0.707, "500 K": 0.736, "600 K": 0.753}}, "dielectric_response": {"method": "Perturbation theory in r²SCAN+rVV10 by our DFT code, on a shifted 2×2×2 mesh, with the ions' part from the harmonic modes at Γ. One soft mode can dominate that part in a cell.", "known_error": "These weren't themselves checked against measurements. In 356 oxide cells both constants were a median 2% above those of a method in VASP, whose static constant erred by about 25% against measured oxides. That one was 1.6 to 1.8 times too high for five of nine films with much La or Zr, and only 0.4 to 0.6 of the four highest measured constants, those of Nb₂O₅, SrTa₂O₆, LaLuO₃ and a bismuth borate.", "electronic_dielectric_constant": 3.96, "static_dielectric_constant": 12.7, "mean_born_charges_e": {"Ga": 3.21, "In": 3.37, "O": -2.04, "Sn": 4.07, "W": 5.44}}, "run_times": ["r²SCAN+rVV10 relaxation, perturbation theory with a field and Allen–Feldman sums in our DFT code (102 atoms): 792 s on 16 vCPUs (AMD EPYC)."]}